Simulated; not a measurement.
{"formula": "VW3Cr4", "space_group": "P4/mmm", "property": "plasma frequency and Fermi velocity", "method": {"name": "r²SCAN", "program": "The DFT code and BoltzTraP2 26.3.1", "known_error": "In our tests on 28 metals, its plasma frequencies missed the measured ones by 13% in the median and were mostly too high, most of all in the magnets Fe and FeSn, at 1.7 and 2.6 times the measured."}, "notes": ["BoltzTraP2 interpolated the bands from 3036 irreducible k-points. The sums over the Fermi surface are at 300 K, without spin–orbit coupling. The plasma frequency is Drude's, unscreened. All electrons are taken to have one mean free path λ, which isn't calculated. Correlations that make electrons heavier are left out.", "These are the figures of the magnetic order that is given, and can change much with that order.", "The remaining notes are on the crystal's structure and ground state.", "r²SCAN puts the magnetic metals Cr, Fe and Co too low in energy beside many of their compounds, so one that has been made can seem unstable, most of all where that element is among its competing phases.", "r²SCAN can give a metal moments that are too large, or that the real one lacks, and can choose the wrong order."], "values": {"plasma_frequency_eV": 5.04, "rms_fermi_velocity_1e5_m_per_s": 6.26, "resistivity_times_mean_free_path_1e-16_ohm_m2": 13.4, "lowest_plasma_frequency_eV": 4.69, "highest_plasma_frequency_eV": 5.2, "resistivity_times_mean_free_path_along_best_axis_1e-16_ohm_m2": 12.4, "resistivity_times_mean_free_path_along_worst_axis_1e-16_ohm_m2": 15.9, "spin_polarisation_of_current_percent": -28}, "structure": {"cell": {"a": 2.998, "c": 11.954}, "sites": [["V", "1a", 0, 0, 0], ["W", "1b", 0, 0, 0.5], ["W", "2g", 0, 0, 0.2473], ["Cr", "2h", 0.5, 0.5, 0.1217], ["Cr", "2h", 0.5, 0.5, 0.374]], "relaxed_in": "r²SCAN", "starting_structure": "a calculated one from the Alexandria database"}, "ground_state": {"method": "r²SCAN", "program": "dft", "energy_above_hull_meV_per_atom": 143, "magnetic_order": "ferrimagnetic"}, "notes_on_the_results": {"notes": ["The plasma frequency is 5.20 eV in the ab plane and 4.69 along c, with a root mean square of 5.04.", "The resistivity times λ is 12.4 × 10⁻¹⁶ Ω m² in the ab plane and 15.9 along c, with a harmonic mean of 13.4.", "The mean plasma frequency is 3.01 eV for the majority spin and 4.03 eV for the minority spin, which add in squares. In these sums the two spins have 0.12 and 0.21 states per eV and atom, with root-mean-square velocities of 6.25 and 6.26 × 10⁵ m/s. With one relaxation time, the current's spin polarisation is 28%, in favour of the minority spin."]}, "run_times": {"this_property": ["r²SCAN single point with band energies, 14 runs (8 atoms, 864 k-points, spin-polarised): from 11 s (bands at 84 k-points) to 23 s (bands at 607 k-points) on 16 vCPUs (AMD EPYC), summing to 4.4 min.", "BoltzTraP2, band interpolation and Boltzmann transport, 5 runs (8 atoms): from 11 s (17 bands, 198 irreducible k-points) to 77 s (17 bands, 3,036 irreducible k-points) on 4 vCPUs (AMD EPYC), summing to 2.2 min.", "Together these used 79 vCPU-minutes."]}}